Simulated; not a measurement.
{"formula": "Na2InPuTe4", "space_group": "P2/m", "property": "plasma frequency and Fermi velocity", "method": {"name": "r²SCAN+rVV10", "program": "The DFT code and BoltzTraP2 26.3.1", "known_error": "In our tests on 28 metals, its plasma frequencies missed the measured ones by 13% in the median and were mostly too high, most of all in the magnets Fe and FeSn, at 1.7 and 2.6 times the measured."}, "notes": ["BoltzTraP2 interpolated the bands from 876 irreducible k-points. The sums over the Fermi surface are at 300 K, without spin–orbit coupling. The plasma frequency is Drude's, unscreened. All electrons are taken to have one mean free path λ, which isn't calculated. Correlations that make electrons heavier are left out.", "In reality an actinide's 5f bands are much changed by spin–orbit coupling and by correlation, which are left out, so these figures are only a rough guide wherever those bands reach the Fermi level.", "These are the figures of the magnetic order that is given, and can change much with that order.", "The remaining notes are on the crystal's structure and ground state.", "A partly filled 5f shell has several states in r²SCAN, and a calculation can end in one that is up to 0.1 eV per atom above the lowest, with another gap and another ranking of the magnetic orders. In our tests, r²SCAN's volumes for metals with moments on plutonium ran from 6% too small to 10% too large.", "The ground state's moments on plutonium are the spins alone, without the orbital moments that spin–orbit coupling brings. The real moments on plutonium, and their order, may be quite different, and in many such metals they vanish.", "DFT can miss strong correlation in the 5f bands of plutonium, so the real states at the Fermi level may be quite different.", "r²SCAN+rVV10 can give a metal moments that are too large, or that the real one lacks, and can choose the wrong order."], "caution": "Some of these results are doubtful; see the notes after them.", "structure": {"cell": {"a": 7.677, "b": 4.375, "c": 7.864, "beta": 109.05}, "sites": [["Na", "1a", 0, 0, 0], ["Na", "1e", 0.5, 0.5, 0], ["In", "1f", 0, 0.5, 0.5], ["Pu", "1g", 0.5, 0, 0.5], ["Te", "2m", 0.2302, 0, 0.727], ["Te", "2n", 0.2499, 0.5, 0.2598]], "relaxed_in": "r²SCAN+rVV10", "starting_structure": "a calculated one from the Alexandria database"}, "values": {"plasma_frequency_eV": 1.3, "rms_fermi_velocity_1e5_m_per_s": 3.94, "resistivity_times_mean_free_path_1e-16_ohm_m2": 122, "lowest_plasma_frequency_eV": 0.45, "highest_plasma_frequency_eV": 1.76, "resistivity_times_mean_free_path_along_best_axis_1e-16_ohm_m2": 64.2, "resistivity_times_mean_free_path_along_worst_axis_1e-16_ohm_m2": 957}, "ground_state": {"method": "r²SCAN+rVV10", "program": "dft", "energy_above_hull_meV_per_atom": 43, "magnetic_order": "antiferromagnetic", "kind_of_order_is_decided_in_this_method": false}, "notes_on_the_results": {"notes": ["The plasma frequency is 1.76 eV along b, 1.34 along a and 0.45 normal to the ab plane, with a root mean square of 1.30. On their own k-mesh, these sums have 0.13 states per eV and atom at the Fermi level.", "The resistivity times λ is 64.2 × 10⁻¹⁶ Ω m² along b, 125 along a and 957 normal to the ab plane, with a harmonic mean of 122.", "In this method it has few carriers, whose number rests on a slight overlap of the bands, so these figures are only rough.", "The remaining notes are on the crystal's structure and ground state.", "The magnetic order is undecided, since the lowest states are too close to rank with confidence.", "Spin–orbit coupling takes the ground state's density of states at the Fermi level from 0.12 to 0.18 per eV per atom."]}, "run_times": {"this_property": ["r²SCAN+rVV10 single point with band energies, 8 runs (16 atoms, 210 k-points, spin-polarised): from 2.5 min (bands at 126 k-points) to 12 min (bands at 320 k-points) on 16 vCPUs, summing to 67 min.", "BoltzTraP2, band interpolation and Boltzmann transport, 4 runs (16 atoms, 10 bands): from 2 s (50 irreducible k-points) to 6 s (876 irreducible k-points) on 4 vCPUs (Intel Xeon), summing to 14 s.", "Together these used 18 vCPU-hours."]}}